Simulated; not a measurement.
{"formula": "YMgIrPd", "space_group": "F-43m", "property": "orbital make-up of the electronic states", "method": {"name": "r²SCAN, with Löwdin's projections of the states", "program": "our DFT code", "known_error": "In our tests on 61 crystals, our DFT code and VASP agreed within 0.05 eV on a centre and 1 point on a share nine times in ten, but another choice of orbitals often changes a share by 10 to 60% of itself, and typically moves a centre by 0.1 eV, or by 0.3 for an early metal's d and 0.7 for a metal's p."}, "notes": ["Our DFT code projects the states on free atoms' orbitals, made orthogonal by Löwdin's method, and our own script averages over energy, so counts and shares are approximate.", "A shell's centre is the mean energy of the middle 80% of its filled states, over all its element's atoms, and its marks are the means around their 10% and 90% points. Its count includes its share of the bonds, so a formally empty shell has one too.", "Energies are from the Fermi level, and states are counted down to −12 eV, or −17 for Y 4d. A shell may have gaps between its marks, so its centre is a mean and needn't be a level. Weight in a distant band can pull a mark far out, and the centre too.", "Densities of states are of both spins, and are converged to about 5%, except beside narrow peaks and in dips. Those at the Fermi level are averaged over about 0.1 eV, so beside a steep edge they take in its tail.", "The rest of the states lies in shells that aren't named, such as most elements' outer s, or in no orbital, as between the atoms. Most metals' empty p shells aren't projected on, so their neighbours' counts and shares take in part of that weight.", "The d shell of Y is wide enough to take in part of the neighbours' states, so its weight in the filled states and at the Fermi level can be too high.", "These states are calculated without spin–orbit coupling, which would split Ir 5d."], "values": {"filled_shells": {"Y 4d": {"electrons_per_atom": 2.2, "centre_eV": -2.86, "lower_mark_eV": -4.6, "upper_mark_eV": -0.7}, "Ir 5d": {"electrons_per_atom": 8.4, "centre_eV": -2.23, "lower_mark_eV": -3.8, "upper_mark_eV": -1.3}, "Pd 4d": {"electrons_per_atom": 9.4, "centre_eV": -3.28, "lower_mark_eV": -4.3, "upper_mark_eV": -1.9}}, "states_at_the_fermi_level_per_eV_per_atom": 0.26, "mean_states_per_eV_per_atom_in_ranges_from_the_fermi_level": {"−1.5 to 0 eV": 0.45, "−0.3 to 0 eV": 0.22, "0 to 0.3 eV": 0.36, "0 to 1.5 eV": 0.46}, "shares_at_the_fermi_level_percent": {"Y 4d": 28, "Ir 5d": 20, "Pd 4d": 14, "the rest": 38}, "states_at_the_fermi_level_per_eV_per_atom_of_its_element": {"Y 4d": 0.29, "Ir 5d": 0.21, "Pd 4d": 0.14}}, "structure": {"cell": {"a": 6.617}, "sites": [["Y", "4a", 0, 0, 0], ["Mg", "4b", 0.5, 0.5, 0.5], ["Ir", "4c", 0.25, 0.25, 0.25], ["Pd", "4d", 0.75, 0.75, 0.75]], "relaxed_in": "r²SCAN", "starting_structure": "a calculated one from the Alexandria database"}, "ground_state": {"method": "r²SCAN", "program": "our DFT code", "energy_above_hull_meV_per_atom": 84, "magnetic_order": "none"}, "notes_on_the_results": {"notes": ["Within 1.5 eV of the Fermi level the density of states, per eV and atom and averaged over about 0.1 eV, is highest (0.73) at the lower end of that range. Within 1.5 eV of the Fermi level it is lowest (0.20) at −0.10 eV."]}, "run_times": {"this_property": ["Our DFT code, r²SCAN single point with density of states (4 atoms, 9×9×9 k-mesh, 17×17×17 k-mesh for the density of states): 25 s on 4 vCPUs (Intel Xeon)."]}}